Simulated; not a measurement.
{"formula": "TbOI", "space_group": "P4/nmm", "property": "effective masses", "method": {"name": "r²SCAN+rVV10 without spin–orbit coupling or phonons, as the bare bands' conductivity masses, averaged over each edge's carriers at 300 K", "program": "Our DFT code and BoltzTraP2 26.3.1", "known_error": "We have no test with 4f electrons in the core, and in our tests against HSE06 with spin–orbit coupling, r²SCAN's mean masses were 8% off for the electrons of 12 semiconductors and 13% off for the holes of nine, which were mostly too light."}, "notes": ["A carrier's mass is the harmonic mean over directions.", "The distance to the next band is the least at one k-point, among the states within 0.1 eV of the edge.", "Spin–orbit coupling on its heavy atoms can change the masses markedly.", "Real 4f levels, which are left out, can lie within the gap, and then take the place of a band edge.", "Coordinates of k are in the reciprocal axes of the conventional cell.", "The remaining notes are on the crystal's structure and ground state.", "Tb is calculated as trivalent, with its 4f electrons held in the core, so their moment and levels are left out. Its PAW file is pslibrary's, regenerated with an added f projector that was set by agreement with VASP.", "Tb's filled 4f level can really lie above the anions' bands, and narrow the gap greatly.", "The gap in r²SCAN+rVV10 is usually too narrow, unless a real 4f level lies inside it.", "With spin–orbit coupling a gap in r²SCAN+rVV10 is usually too narrow, so it needn't be nearer the real one than the gap without.", "The ground state's values with spin–orbit coupling are our DFT code's without it, plus the changes that VASP finds in r²SCAN, since our DFT code can't add it with our PAW files that hold 4f electrons in the core."], "caution": "The crystal's structure or ground state is in some doubt; see the notes after the results.", "values": {"electron_mass_mₑ": 1.6, "electron_masses_by_direction_mₑ": {"in the ab plane": 2.1, "along c": 1.1}, "electron_density_of_states_mass_mₑ": 5.6, "effective_density_of_conduction_states_at_300_K_per_cm3": 3.4e+20, "conduction_bottom_at": "near k = (0.41, 0.41, 0)", "distance_to_the_next_conduction_band_eV": 0.0, "hole_mass_mₑ": 0.7, "hole_masses_by_direction_mₑ": {"in the ab plane": 0.52, "along c": 2.3}, "hole_density_of_states_mass_mₑ": 3.6, "effective_density_of_valence_states_at_300_K_per_cm3": 1.7e+20, "valence_top_at": "near k = (0.3, 0, 0)", "distance_to_the_next_valence_band_eV": 0.0}, "structure": {"origin_choice": 2, "cell": {"a": 3.93, "c": 9.19}, "sites": [["Tb", "2c", 0.25, 0.25, 0.1198], ["O", "2a", 0.75, 0.25, 0], ["I", "2c", 0.25, 0.25, 0.6755]], "relaxed_in": "r²SCAN+rVV10", "starting_structure": "a calculated one, made by putting other elements into a structure from the Materials Project or the Crystallography Open Database and relaxing it with the learned potential PET-OMat"}, "ground_state": {"method": "r²SCAN+rVV10", "program": "our DFT code", "energy_above_hull_meV_per_atom": 0, "magnetic_order_without_4f_moments": "none"}, "notes_on_the_results": {"notes": ["The remaining notes are on the crystal's structure and ground state.", "The ground state's band edges weren't searched for again with spin–orbit coupling, so its gap with that may be too wide."]}, "run_times": {"this_property": ["Our DFT code, r²SCAN+rVV10 single point with band energies, 2 runs (6 atoms, 64 k-points): 7 s (bands at 2 k-points) and 10 s (bands at 50 k-points) on 4 vCPUs (Intel Xeon).", "Our DFT code, r²SCAN+rVV10 single point with band energies, 5 runs (6 atoms, 64 k-points): from 7 s (bands at 236 k-points) to 7 s (bands at 320 k-points) on 16 vCPUs (Intel Xeon), summing to 35 s.", "BoltzTraP2, band interpolation and Boltzmann transport (6 atoms, 6 bands, 752 irreducible k-points): 26 s on 4 vCPUs (AMD EPYC).", "Together these used 12 vCPU-minutes."]}}